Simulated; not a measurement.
{"formula": "Tl2Ca(SeO3)2", "space_group": "C2/m", "property": "orbital make-up of the electronic states", "method": {"name": "r²SCAN+rVV10, with Löwdin's projections of the states", "program": "our DFT code", "known_error": "In our tests on 61 crystals, our DFT code and VASP agreed within 0.05 eV on a centre and 1 point on a share nine times in ten, but another choice of orbitals often changes a share by 10 to 60% of itself, and typically moves a centre by 0.1 eV, or by 0.3 for an early metal's d and 0.7 for a metal's p."}, "notes": ["Our DFT code projects the states on free atoms' orbitals, made orthogonal by Löwdin's method, and our own script averages over energy, so counts and shares are approximate.", "A shell's centre is the mean energy of the middle 80% of its filled states, over all its element's atoms, and its marks are the means around their 10% and 90% points. Its count includes its share of the bonds, so a formally empty shell has one too.", "What a shell has below the lowest energy that is counted, as in the 2s bands of N, O and F, is left out, so its count can be short.", "Energies are from the valence-band top, and states are counted down to −12 eV, or −17 for Tl 6s. A shell may have gaps between its marks, so its centre is a mean and needn't be a level. Weight in a distant band can pull a mark far out, and the centre too.", "The shares of the highest filled and the lowest empty state are means over any states that are degenerate with them. Those within 0.3 eV can differ, since a flatter band nearby can outweigh that state.", "The rest of the states lies in shells that aren't named, such as most elements' outer s, or in no orbital, as between the atoms. Most metals' empty p shells aren't projected on, so their neighbours' counts and shares take in part of that weight.", "The empty d shell of Ca is projected on for the shares, and not for the counts.", "The d shell of Ca is wide enough to take in part of the neighbours' states, so its weight in the filled states can be too high.", "These states are calculated without spin–orbit coupling, which would split Se 4p and Tl 6p.", "The remaining notes are on the crystal's structure and ground state.", "The gap in r²SCAN+rVV10 is typically 20 to 30% too narrow, by our tests.", "With spin–orbit coupling a gap in r²SCAN+rVV10 is usually too narrow, so it needn't be nearer the real one than the gap without."], "caution": "The crystal's structure or ground state is in some doubt; see the notes after the results.", "structure": {"cell": {"a": 9.477, "b": 6.048, "c": 7.103, "beta": 110.21}, "sites": [["Tl", "4i", 0.2195, 0, 0.6612], ["Ca", "2a", 0, 0, 0], ["Se", "4i", 0.4093, 0, 0.2559], ["O", "4i", 0.2569, 0, 0.0442], ["O", "8j", -0.016, 0.2819, 0.7671]], "relaxed_in": "r²SCAN+rVV10", "starting_structure": "a calculated one from the Alexandria database"}, "values": {"filled_shells": {"Tl 6s": {"electrons_per_atom": 1.8, "centre_eV": -3.08, "lower_mark_eV": -5.8, "upper_mark_eV": -0.5}, "Tl 6p": {"electrons_per_atom": 0.7, "centre_eV": -2.85, "lower_mark_eV": -6.2, "upper_mark_eV": -0.6}, "Se 4p": {"electrons_per_atom": 2.1, "centre_eV": -5.01, "lower_mark_eV": -6.6, "upper_mark_eV": -1.5}, "O 2p": {"electrons_per_atom": 4.9, "centre_eV": -2.65, "lower_mark_eV": -6.0, "upper_mark_eV": -0.7}}, "shares_within_0.3_eV_of_the_valence_band_top_percent": {"O 2p": 61, "Tl 6s": 13, "Se 4p": 10, "Tl 6p": 3, "Ca 3d": 1, "the rest": 11}, "shares_within_0.3_eV_of_the_conduction_band_bottom_percent": {"Tl 6p": 56, "O 2p": 19, "Se 4p": 13, "Ca 3d": 2, "the rest": 9}, "shares_of_the_highest_filled_state_percent": {"O 2p": 61, "Tl 6s": 13, "Se 4p": 10, "Tl 6p": 2, "the rest": 14}, "shares_of_the_lowest_empty_state_percent": {"Tl 6p": 56, "O 2p": 20, "Se 4p": 13, "Ca 3d": 3, "the rest": 9}}, "ground_state": {"method": "r²SCAN+rVV10", "program": "our DFT code", "energy_above_hull_meV_per_atom": 38, "magnetic_order": "none"}, "notes_on_the_results": {"notes": ["The remaining notes are on the crystal's structure and ground state.", "The crystal's relaxation moved far from the starting structure."]}, "run_times": {"this_property": ["Our DFT code, r²SCAN+rVV10 single point with density of states, 2 runs (11 atoms, 100 k-points, 1,089-point k-mesh for the density of states): 32 to 42 s each on 16 vCPUs (Intel Xeon).", "Of these, the runs added for the analysis of the shells (methods run: r²SCAN+rVV10) used 8.5 vCPU-minutes.", "Of these, the runs added for the analysis of the band edges (methods run: r²SCAN+rVV10) used 11 vCPU-minutes.", "A calculation may also rest on runs that weren't added for it."]}}